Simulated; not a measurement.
{"formula": "Nb2W3", "space_group": "I4/mmm", "property": "electric field gradients and quadrupole couplings", "method": {"name": "r²SCAN", "program": "dft", "known_error": "In our tests on 74 crystals, 83 quadrupole couplings of various elements lay typically 10% from the measured ones, and within 25% four times in five, though small ones can be far off."}, "notes": ["Spin–orbit coupling is left out, which can move the gradients at and beside W. In our tests it moved some heavy elements' by next to nothing, and Bi's in Bi₂Se₃ by over half."], "caution": "Some of these results are doubtful; see the notes after them.", "structure": {"cell": {"a": 3.211, "c": 16.133}, "sites": [["Nb", "4e", 0, 0, 0.4002], ["W", "2a", 0, 0, 0], ["W", "4e", 0, 0, 0.2028]], "relaxed_in": "r²SCAN", "starting_structure": "a calculated one from the Alexandria database"}, "values": {"sites": null}, "ground_state": {"method": "r²SCAN", "program": "dft", "energy_above_hull_meV_per_atom": 8, "magnetic_order": "none"}, "notes_on_the_results": {"notes": ["The gradients are for atoms at rest. Vzz is the tensor's principal value of largest size, in 10²¹ V/m², and η its asymmetry. C_Q is the size of eQVzz/h, for ⁹³Nb, which has spin 9/2 and Q = −320 mb (Stone, IAEA, INDC(NDS)-0833, 2021). A site's number counts its element's sites in the structure's order. None is given as a value, since a gradient at Nb didn't settle.", "The gradient at Nb didn't settle, since its Vzz of about −0.08 changes by 0.11 on a coarser mesh of k-points.", "Vzz at other sites: W1 +4.23, W2 −1.63.", "At another element's site that isn't called unsure, a coarser mesh of k-points may change the gradient by up to a quarter, or by 0.04 × 10²¹ V/m² where it is small."]}, "run_times": {"this_property": ["r²SCAN single point with electric field gradients (5 atoms, 5,400 k-points): 9 s on 16 vCPUs (AMD EPYC).", "r²SCAN single point with electric field gradients (5 atoms, 2,304 k-points): 13 s on 4 vCPUs (AMD EPYC).", "Together these used 3.3 vCPU-minutes."]}}